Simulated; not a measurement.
{"formula": "MnAl2O4", "space_group": "Imma", "property": "magnetocrystalline anisotropy and orbital moments", "method": {"name": "r²SCAN with spin–orbit coupling, in the projected form, by second variation, without the spins' canting", "program": "dft", "known_error": "On insulators with first-row d³ or high-spin d⁵ ions in our tests, it missed the measured anisotropy by up to 0.35 meV per magnetic atom. On eight of those in the DFT code, second variation missed by up to 0.13 meV, which was half of that crystal's measured value, and gave the wrong sign for one with a tiny anisotropy. r²SCAN has no unique form for spins that can tilt. On 60 random magnets with small cells, in the DFT code but with older PAW data and coarser k-meshes, the spin–orbit part in its multicollinear form, which we trust less, differed from the projected form's by a median of 21%, and had the other sign for 6."}, "notes": ["The anisotropy is for 0 K, and includes the dipolar energy.", "An element's sites are numbered as they come in the structure.", "The remaining notes are on the crystal's structure and ground state.", "In our tests on oxides of divalent Mn or Ni, the gap in r²SCAN with a U was mostly too narrow, by up to 1.8 eV.", "r²SCAN+U can choose the wrong magnetic order, or give one to a crystal that really has none."], "caution": "Some of these results are doubtful; see the notes after them.", "values": {"anisotropy_constant_MJ_per_m3": 0.046, "anisotropy_energy_meV_per_magnetic_atom": 0.02, "easy_axis": "c", "hard_axis": "a", "direction_is_clear_of_the_known_error": false}, "structure": {"cell": {"a": 5.682, "b": 5.88, "c": 8.263}, "sites": [["Mn", "4c", 0.25, 0.25, 0.25], ["Al", "4a", 0, 0, 0], ["Al", "4e", 0, 0.25, 0.6381], ["O", "8h", 0, 0.0119, 0.7714], ["O", "8i", 0.236, 0.25, 0.9915]], "relaxed_in": "r²SCAN+U (U = 1.7 eV on Mn)", "starting_structure": "a guess, made by putting other elements into another crystal's structure, and relaxing or resizing it with learned potentials"}, "ground_state": {"method": "r²SCAN+U", "program": "dft", "energy_above_hull_meV_per_atom": 125, "magnetic_order": "antiferromagnetic"}, "notes_on_the_results": {"notes": ["In the calculated order, spins are opposed in all of the Mn–Mn pairs at 2.84 Å. The real crystal's pattern can be another.", "Spin–orbit coupling is added to the collinear state by second variation. In r²SCAN the spin moments within atomic spheres are Mn ±4.10, O2 ±0.04 μB. This calculation leaves out the U, so its moments and gap differ from the ground state's. Without spin–orbit coupling, and on a rough k-mesh, the gap is about 1.7 eV.", "The easiest direction comes out as c. Spins along b cost 0.0198 meV per magnetic atom more, and along a, the hardest, 0.1863. The barrier between the first two is K = 0.046 MJ/m³. K is less than semilocal functionals usually miss by in an insulator, so which direction is easier isn't settled.", "In meV per magnetic atom, the energy along b less that along c is made of +0.0139 from spin–orbit coupling in second variation and +0.0060 from the dipolar fields between the atoms (without a sample's shape). Half the change in each element's spin–orbit energy is Mn +0.0102, Al +0.0000, O +0.0029. That splits what two elements cause together equally between them, and would add up to the first part if second order were exact.", "Orbital moments projected on orthogonalised (Löwdin) atomic orbitals are all under 0.002 μB.", "The dipolar part is summed over the spin density of the run without spin–orbit coupling. It leaves out each atom's field on itself, taking an atom to be all the points that lie nearest to it. With touching spheres as the atoms, it would be +0.0113 meV per magnetic atom, in place of +0.0060.", "In its projected form, r²SCAN sees the spin density only along the direction that is being tested, so a tilt of the spins away from that direction has no exchange field. Symmetry lets the spins cant when they lie along some of these directions. The projected form leaves out the energy of that canting, which can exceed the whole anisotropy, and reverse its sign. Second variation in the multicollinear form, which includes canting but can also give an ion a false anisotropy, above all one of spin ½, would make the whole energy along b less that along c +0.0108 meV per magnetic atom, in place of +0.0198.", "The finest k-mesh has 256 points, with a smearing of 0.05 eV. The directions are compared by their free energies at that smearing. The PAW data and the cutoff, of 594 eV, are the defaults of the DFT code.", "The remaining notes are on the crystal's structure and ground state.", "The crystal lies 125 meV per atom above another structure of this formula, one from the Materials Project in space group Fd-3m."]}, "run_times": {"this_property": ["r²SCAN single point (28 atoms, 32 k-points, spin-polarised): 40 s on 4 vCPUs (Intel Xeon).", "NumPy and SciPy, dipolar sum over the spin density: 45 s on 4 vCPUs (Intel Xeon).", "r²SCAN single point with force-theorem magnetic anisotropy, continued from the converged state, 3 runs (28 atoms, 32 k-points, spin-polarised): from 2.2 min to 7.9 min (256-point k-mesh for the non-self-consistent bands) on 4 vCPUs (Intel Xeon), summing to 18 min.", "Together these used 76 vCPU-minutes."]}}